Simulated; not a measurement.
{"formula": "C6H16BrN", "space_group": "P2_1", "property": "band gap under pressure", "method": {"name": "r²SCAN+rVV10, from cells of slightly less and more volume with the shape and atoms relaxed, at 0 K", "program": "dft", "known_error": "In our tests of r²SCAN on nine mostly stiff crystals without moments, the gap's dE/d ln V was on average 1.0 eV from the measured one and its dE/dP 7 meV per GPa, though a soft crystal's error per GPa can be many times that."}, "notes": ["Its molecules, chains or layers are only weakly bound to one another, so the modulus, and any slope per GPa, is rough.", "The remaining notes are on the crystal's structure and ground state.", "In a crystal of molecules, the gap in r²SCAN+rVV10 was typically 35 to 45% narrower than by G₀W₀ in our tests."], "structure": {"cell": {"a": 7.638, "b": 7.928, "c": 7.741, "beta": 116.28}, "sites": [["C", "2a", 0.0908, 0, 0.3418], ["C", "2a", 0.1093, 0.4412, 0.8043], ["C", "2a", 0.2607, 0.4559, 0.7284], ["C", "2a", 0.364, 0.5191, 0.147], ["C", "2a", 0.3845, 0.639, 0.3077], ["C", "2a", 0.3878, 0.3366, 0.2114], ["H", "2a", 0.0825, 0.1289, 0.388], ["H", "2a", 0.0615, 0.527, 0.0326], ["H", "2a", 0.1013, 0.3111, 0.8471], ["H", "2a", 0.1422, 0.9196, 0.4691], ["H", "2a", 0.1564, 0.6739, 0.9422], ["H", "2a", 0.1954, 0.9963, 0.2811], ["H", "2a", 0.2095, 0.3859, 0.5934], ["H", "2a", 0.2785, 0.5878, 0.6982], ["H", "2a", 0.2769, 0.6096, 0.3607], ["H", "2a", 0.2751, 0.3023, 0.2559], ["H", "2a", 0.3806, 0.2488, 0.1], ["H", "2a", 0.3652, 0.7698, 0.2587], ["H", "2a", 0.4029, 0.4062, 0.8288], ["H", "2a", 0.4709, 0.5509, 0.0942], ["H", "2a", 0.4698, 0.8223, 0.6652], ["H", "2a", 0.4699, 0.1259, 0.5734], ["N", "2a", 0.1658, 0.5473, 0.9822], ["Br", "2a", 0.1554, 0.9467, 0.8577]], "relaxed_in": "r²SCAN+rVV10", "starting_structure": "a measured one from the Crystallography Open Database"}, "values": {"gap_slope_with_pressure_meV_per_GPa": 283, "gap_slope_with_log_volume_eV": -3.17, "least_direct_gap_slope_with_log_volume_eV": -3.48, "hydrostatic_bulk_modulus_GPa": 11.2}, "ground_state": {"method": "r²SCAN+rVV10", "program": "dft", "energy_above_hull_meV_per_atom": 50, "band_gap_eV": 5.67, "magnetic_order": "none"}, "notes_on_the_results": {"notes": ["With 2% less and more volume (steps of 0.02 in ln V), and the shape and atoms relaxed, the pressure changes by +0.24 and −0.21 GPa, which is a bulk modulus of 11.2 GPa. Each 1% of volume changes a by 0.33%, b by 0.35% and c by 0.33%, and the angles too.", "The r²SCAN+rVV10 gap changes by +64 meV when squeezed and by −63 meV when stretched, so dE/d ln V is −3.17 eV and dE/dP is 282.8 meV per GPa.", "The least direct gap changes by +70 meV when squeezed and by −69 meV when stretched, so its dE/d ln V is −3.48 eV and its dE/dP is 310.4 meV per GPa.", "The remaining notes are on the crystal's structure and ground state.", "Its volume ends 6% smaller than in the measured structure from which it began. The calculation leaves out thermal and zero-point expansion."]}, "run_times": {"this_property": ["r²SCAN+rVV10 relaxation in a fixed cell, 9 runs (48 atoms, 90 k-points): from 20 s (1 step) to 83 s (6 steps) on 16 vCPUs (Intel Xeon), summing to 7.2 min.", "r²SCAN+rVV10 single point with band energies, 3 runs (48 atoms, 3×3×3 k-mesh, bands at 38 k-points): 20 to 24 s each on 16 vCPUs (Intel Xeon), summing to 65 s.", "Together these used 2.2 vCPU-hours."]}}